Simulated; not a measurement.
{"subject": "Diffusion of Ru along the Σ11 (113)[1-10] symmetric tilt boundary of Mo (bcc)", "series": ["Solutes and the host's own atoms diffusing along the Σ11 (113)[1-10] symmetric tilt boundary of Mo (bcc), in which the moving element changes", "Diffusion of Ru along grain boundaries of Mo (bcc), in which the boundary changes", "Diffusion of Ru along the Σ11 (113)[1-10] symmetric tilt boundary of metals, in which the host changes"], "method": "Plane-wave PAW r²SCAN, at a cutoff of 450 eV, with no spin–orbit coupling, zero-point energy, tunnelling or entropy. The periodic cell has 168 sites and one defect, 10.0 Å from its images. Its size is fixed, as are the atoms at its second boundary, 13.6 Å away. The perfect crystal's cell has 128 sites, and meshes that are about as dense. A learned potential proposed the defect's forms and the hops between them, some of several atoms at once, within about 4.5 Å of the boundary. An optimiser of ours then relaxed on r²SCAN's forces the forms that might be lowest, and the forms and saddles of the lowest routes, aiming at 0.03 eV/Å, on 4 k-points and with a Gaussian smearing of 0.25 eV. Those runs had no spin. It passed by those of the host's hops that the potential, corrected by the case's DFT results, put about 0.3 eV or more under their route's top. Hops in which atoms pass from site to site in a ring round the cell were left out. Each relaxed hop was traced from end to end, in steps that move no atom by more than about 1 Å, so a short one may have no points but its ends and its top. No frequencies were calculated. Each energy is a single point on 22 k-points, with a search for lower electronic states, extrapolated from a smearing of 0.15 eV. There the program solves a few k-points and interpolates to the rest, and the search's trials take a coarser mesh. The other methods are such single points on r²SCAN's deciding structures, on 22 k-points, scaled to their own volume of Mo: PBEsol (360 eV, lengths × 0.9932) and RPBE (360 eV, lengths × 1.008). Lengths, charges and moments are r²SCAN's. A route is a chain of hops that carries Ru on without end, at least partly along the named direction, and its migration barrier is its highest point over that defect's lowest form. A guest and its vacancy or extra atom travel together, within about half the cell's width, so routes on which they part are left out. Each activation energy counts from the lowest state in its own cell, so where the boundary binds the mover it can have a higher one than the crystal and still carry more. An activation energy adds the cost of forming that defect from the lowest state of Ru in the same cell, with the host's atoms taken from or given to the perfect crystal.", "known_errors": "In random cases without a gap, a second search, twice as hard and on another potential, changed the easiest direction's value by 0.03 eV on average (2% of the mean value), and by over 0.1 eV in 4 of 32, and the other direction's by 0.02 eV on average (1% of the mean value), and by over 0.1 eV in 3 of 32. In tests, mostly of metals' grain boundaries, a new search in a cell of about twice the area changed the easiest direction's value by 0.15 eV on average (8% of the mean value), and by over 0.1 eV in 7 of 12, and the other direction's by 0.13 eV on average (6% of the mean value), and by over 0.1 eV in 3 of 11. One ordered boundary or interface at 0 K isn't a real one, which is more disordered and has many routes.", "lab_check": "This sort missed its lab check, of activation energies in metals. Differences between guests in one metal were off by 0.41 eV, or 148% of their measured size. Differences between metals' self-diffusion were off by 0.50 eV, or 54% of their measured size. Most guests' measurements are of the triple product, which includes segregation, and were compared with the route's top over the guest in the perfect crystal. The median of three of our higher-energy boundaries stood for a polycrystal. Each was taken in its easiest direction, though a real polycrystal needs the harder ones too.", "clean_boundary": {"method": "r²SCAN", "crystal": "bcc", "sigma": 11, "disorientation_deg": 50.48, "energy_J_m2": 2.032, "excess_volume_A": 0.28, "work_of_separation_J_m2": 4.6, "roomiest_hole_radius_A": 2.22, "roomiest_hole_radius_in_the_bulk_A": 1.76, "repeat_in_coincidence_cells": 1, "found_by": "A search of 5,109 trials on interatomic potentials, ranked by the learned PET-MAD, varied the grains' slide, the boundary's number of atoms and its repeat, at the crystal's composition. r²SCAN relaxed the lowest candidates, and this is the lowest of those that ended soundly, or the simplest that ties with it."}, "in_the_perfect_crystal": [{"defect": "Ru on a site", "searched": {"PET-MAD": {"starts": 5, "forms": 1}, "r²SCAN": {"forms": 1}}, "forms": [{"form": "A", "Ru": {"neighbours_A": {"Mo": [2.74, 2.74, 2.74, 2.74, 2.74, 2.74, 2.74, 2.75, 3.12, 3.12, 3.12, 3.12, 3.12, 3.12]}, "next_atom_beyond_those_A": 4.45, "Voronoi_volume_A3": 15.7, "from_the_nearest_Mo_site_A": 0.0, "Bader_charge_e": -0.86}, "over_the_lowest_form_eV": {"r²SCAN": 0.0}}], "lowest_form_over_the_lowest_state_of_Ru_here_eV": {"r²SCAN": 0.0, "PBEsol": 0.0, "RPBE": 0.0}}, {"defect": "Ru in place of Mo, with one Mo vacancy", "searched": {"PET-MAD": {"starts": 25, "forms": 5, "paths": 10}, "r²SCAN": {"forms": 2, "paths": 2, "further_tops_looked_at": 1}}, "forms": [{"form": "A", "Ru": {"neighbours_A": {"Mo": [2.69, 2.71, 2.72, 2.72, 2.73, 2.73, 2.73, 3.11, 3.12, 3.12, 3.13, 3.13, 3.13]}, "next_atom_beyond_those_A": 4.44, "Voronoi_volume_A3": 17.0, "from_the_nearest_Mo_site_A": 0.01, "Bader_charge_e": -0.82}, "emptiest_Mo_site_before_it_was_emptied": {"neighbours_A": {"Mo": [2.73, 2.73, 2.73, 2.73, 2.73, 2.73, 2.73, 2.73, 3.15, 3.15, 3.15, 3.15, 3.15, 3.15]}, "next_atom_beyond_those_A": 4.46, "Voronoi_volume_A3": 15.6}, "nearest_atom_to_that_site_now_A": 2.69, "Ru_to_that_A": 2.74, "over_the_lowest_form_eV": {"r²SCAN": 0.0}}, {"form": "B", "Ru": {"neighbours_A": {"Mo": [2.69, 2.69, 2.7, 2.7, 2.77, 2.77, 2.77, 2.77, 3.12, 3.12, 3.12, 3.12, 3.18]}, "next_atom_beyond_those_A": 4.39, "Voronoi_volume_A3": 15.9, "from_the_nearest_Mo_site_A": 0.05, "Bader_charge_e": -0.93}, "emptiest_Mo_site_before_it_was_emptied": {"neighbours_A": {"Mo": [2.73, 2.73, 2.73, 2.73, 2.73, 2.73, 2.73, 2.73, 3.15, 3.15, 3.15, 3.15, 3.15, 3.15]}, "next_atom_beyond_those_A": 4.46, "Voronoi_volume_A3": 15.6}, "nearest_atom_to_that_site_now_A": 2.7, "Ru_to_that_A": 3.1, "over_the_lowest_form_eV": {"r²SCAN": 0.2}}], "lowest_form_over_the_lowest_state_of_Ru_here_eV": {"r²SCAN": 2.68, "PBEsol": 2.62, "RPBE": 2.41}, "main_hops": [{"hop": 1, "between_forms": ["A", "A"], "atoms_that_move_A": [["Ru", 2.75]], "Ru_at_the_top": {"neighbours_A": {"Mo": [2.65, 2.65, 2.65, 2.65, 2.65, 2.65]}, "next_atom_beyond_those_A": 3.34, "Voronoi_volume_A3": 19.0, "Bader_charge_e": -0.61}, "top_over_its_two_ends_eV": {"r²SCAN": [1.16, 1.16]}, "top_over_the_lowest_form_eV": {"r²SCAN": 1.16}}, {"hop": 2, "between_forms": ["A", "B"], "atoms_that_move_A": [["Mo", 2.67]], "Mo_at_the_top": {"neighbours_A": {"Mo": [2.62, 2.63, 2.68, 2.69, 2.72], "Ru": [2.64]}, "next_atom_beyond_those_A": 3.24, "Voronoi_volume_A3": 19.2, "Bader_charge_e": 0.22}, "top_over_its_two_ends_eV": {"r²SCAN": [1.24, 1.05]}, "top_over_the_lowest_form_eV": {"r²SCAN": 1.24}}], "lowest_route_in_any_direction": {"hops_in_a_repeat": 5, "repeat_A": 2.74, "highest_hop": 2, "migration_barrier_eV": {"r²SCAN": 1.24, "PBEsol": 1.13, "RPBE": 1.09}}}, {"defect": "Ru as an interstitial, or on a site beside an interstitial Mo atom", "not_calculated": "The learned potential put this defect's forms, and any routes that it found, over 1 eV above another's."}], "at_the_boundary": [{"defect": "Ru on a site", "searched": {"PET-MAD": {"starts": 34, "forms": 18}, "r²SCAN": {"forms": 1}}, "forms": [{"form": "A", "Ru": {"height_A": 0.14, "neighbours_A": {"Mo": [2.45, 2.51, 2.66, 2.66, 2.66, 2.66, 2.72, 2.91, 2.93, 2.99, 2.99]}, "next_atom_beyond_those_A": 4.14, "Voronoi_volume_A3": 14.6, "from_the_nearest_Mo_site_A": 0.12, "Bader_charge_e": -1.0}, "over_the_lowest_form_eV": {"r²SCAN": 0.0}}], "lowest_form_over_the_lowest_state_of_Ru_here_eV": {"r²SCAN": 0.0, "PBEsol": 0.0, "RPBE": 0.0}}, {"defect": "Ru in place of Mo, with one Mo vacancy", "not_calculated": "The learned potential put this defect's forms, and any routes that it found, over 1 eV above another's."}, {"defect": "Ru as an interstitial, or on a site beside an interstitial Mo atom", "searched": {"PET-MAD": {"starts": 236, "forms": 109, "paths": 841}, "r²SCAN": {"forms": 17, "paths": 13, "further_tops_looked_at": 10}}, "forms": [{"form": "A", "Ru": {"height_A": 0.18, "neighbours_A": {"Mo": [2.34, 2.52, 2.54, 2.59, 2.62, 2.65, 2.8]}, "next_atom_beyond_those_A": 3.19, "Voronoi_volume_A3": 15.5, "from_the_nearest_Mo_site_A": 1.31, "Bader_charge_e": -0.82}, "host_atoms_well_off_their_sites": 1, "over_the_lowest_form_eV": {"r²SCAN": 0.0}}, {"form": "B", "Ru": {"height_A": 1.45, "neighbours_A": {"Mo": [2.43, 2.44, 2.57, 2.58, 2.58, 2.7, 2.7, 2.83]}, "next_atom_beyond_those_A": 3.12, "Voronoi_volume_A3": 14.5, "from_the_nearest_Mo_site_A": 1.2, "Bader_charge_e": -0.95}, "Mo_atom_farthest_off_a_site": {"height_A": 0.76, "neighbours_A": {"Mo": [2.44, 2.5, 2.56, 2.71, 2.71, 2.86, 2.99, 2.99, 3.05, 3.05, 3.1]}, "next_atom_beyond_those_A": 3.88, "Voronoi_volume_A3": 15.7, "from_the_nearest_Mo_site_A": 1.46}, "Ru_to_that_A": 5.1, "host_atoms_well_off_their_sites": 2, "over_the_lowest_form_eV": {"r²SCAN": 0.38}}, {"form": "C", "Ru": {"height_A": 1.38, "neighbours_A": {"Mo": [2.27, 2.43, 2.6, 2.6, 2.68, 2.75]}, "next_atom_beyond_those_A": 3.04, "Voronoi_volume_A3": 15.0, "from_the_nearest_Mo_site_A": 0.99, "Bader_charge_e": -0.86}, "Mo_atom_farthest_off_a_site": {"height_A": 0.87, "neighbours_A": {"Ru": [2.27], "Mo": [2.47, 2.63, 2.64, 2.73, 2.78]}, "next_atom_beyond_those_A": 2.96, "Voronoi_volume_A3": 15.5, "from_the_nearest_Mo_site_A": 1.28}, "Ru_to_that_A": 2.27, "host_atoms_well_off_their_sites": 1, "over_the_lowest_form_eV": {"r²SCAN": 0.51}}, {"form": "D", "Ru": {"height_A": 1.49, "neighbours_A": {"Mo": [2.64, 2.64, 2.66, 2.67, 2.68, 2.68, 2.82, 2.86, 2.97, 2.98, 3.14, 3.15, 3.29, 3.29]}, "next_atom_beyond_those_A": 4.23, "Voronoi_volume_A3": 15.3, "from_the_nearest_Mo_site_A": 0.05, "Bader_charge_e": -0.83}, "Mo_atom_farthest_off_a_site": {"height_A": 0.4, "neighbours_A": {"Mo": [2.46, 2.5, 2.56, 2.71, 2.71, 2.87, 2.99, 2.99, 3.04, 3.04, 3.1]}, "next_atom_beyond_those_A": 3.88, "Voronoi_volume_A3": 15.8, "from_the_nearest_Mo_site_A": 1.33}, "Ru_to_that_A": 4.23, "host_atoms_well_off_their_sites": 3, "over_the_lowest_form_eV": {"r²SCAN": 1.15}}, {"form": "E", "Ru": {"height_A": 2.11, "neighbours_A": {"Mo": [2.35, 2.44, 2.51, 2.65, 2.66, 2.84, 2.84, 2.99]}, "next_atom_beyond_those_A": 3.0, "Voronoi_volume_A3": 14.8, "from_the_nearest_Mo_site_A": 0.56, "Bader_charge_e": -0.95}, "Mo_atom_farthest_off_a_site": {"height_A": 0.5, "neighbours_A": {"Ru": [2.35], "Mo": [2.44, 2.45, 2.61, 2.61, 2.72, 2.85, 3.01, 3.01]}, "next_atom_beyond_those_A": 3.45, "Voronoi_volume_A3": 14.8, "from_the_nearest_Mo_site_A": 1.8}, "Ru_to_that_A": 2.35, "host_atoms_well_off_their_sites": 1, "over_the_lowest_form_eV": {"r²SCAN": 1.2}}, {"form": "F", "Ru": {"height_A": 1.87, "neighbours_A": {"Mo": [2.52, 2.58, 2.67, 2.69, 2.69, 2.76, 2.87, 2.87, 3.05, 3.05, 3.08, 3.09]}, "next_atom_beyond_those_A": 3.45, "Voronoi_volume_A3": 15.3, "from_the_nearest_Mo_site_A": 0.23, "Bader_charge_e": -0.84}, "Mo_atom_farthest_off_a_site": {"height_A": 0.33, "neighbours_A": {"Mo": [2.47, 2.54, 2.69, 2.7, 2.87, 2.98, 2.98, 3.03, 3.08, 3.08], "Ru": [2.52]}, "next_atom_beyond_those_A": 3.94, "Voronoi_volume_A3": 15.7, "from_the_nearest_Mo_site_A": 1.39}, "Ru_to_that_A": 2.52, "host_atoms_well_off_their_sites": 3, "over_the_lowest_form_eV": {"r²SCAN": 1.33}}], "lowest_form_over_the_lowest_state_of_Ru_here_eV": {"r²SCAN": 0.69, "PBEsol": 0.65, "RPBE": 0.55}, "main_hops": [{"hop": 1, "between_forms": ["A", "A"], "atoms_that_move_A": [["Ru", 1.92], ["Mo", 1.09], ["Mo", 1.09]], "Ru_at_the_top": {"height_A": 0.35, "neighbours_A": {"Mo": [2.37, 2.43, 2.47, 2.55, 2.57, 2.61, 2.7, 3.04, 3.07]}, "next_atom_beyond_those_A": 3.62, "Voronoi_volume_A3": 14.3, "Bader_charge_e": -1.04}, "top_over_its_two_ends_eV": {"r²SCAN": [0.97, 0.97]}, "top_over_the_lowest_form_eV": {"r²SCAN": 0.97}}, {"hop": 2, "between_forms": ["A", "C"], "atoms_that_move_A": [["Ru", 1.8], ["Mo", 1.51]], "Ru_at_the_top": {"height_A": 1.0, "neighbours_A": {"Mo": [2.26, 2.42, 2.55, 2.6, 2.75, 2.83]}, "next_atom_beyond_those_A": 3.03, "Voronoi_volume_A3": 15.6, "Bader_charge_e": -0.82}, "top_over_its_two_ends_eV": {"r²SCAN": [1.08, 0.56]}, "top_over_the_lowest_form_eV": {"r²SCAN": 1.08}}, {"hop": 3, "between_forms": ["B", "D"], "atoms_that_move_A": [["Mo", 1.43], ["Mo", 1.36], ["Mo", 1.33], ["Ru", 1.24], ["Mo", 1.21], ["Mo", 1.16], ["Mo", 0.82], ["Mo", 0.81]], "Ru_at_the_top": {"height_A": 1.42, "neighbours_A": {"Mo": [2.63, 2.65, 2.67, 2.67, 2.67, 2.71, 2.71, 2.93, 3.03, 3.14, 3.14, 3.27, 3.27, 3.31]}, "next_atom_beyond_those_A": 4.35, "Voronoi_volume_A3": 15.6, "Bader_charge_e": -0.83}, "top_over_its_two_ends_eV": {"r²SCAN": [1.65, 0.88]}, "top_over_the_lowest_form_eV": {"r²SCAN": 2.03}}, {"hop": 4, "between_forms": ["E", "F"], "atoms_that_move_A": [["Mo", 1.42], ["Mo", 1.25], ["Mo", 0.98], ["Mo", 0.87], ["Mo", 0.87], ["Mo", 0.87]], "Mo_at_the_top": {"height_A": 1.24, "neighbours_A": {"Mo": [2.43, 2.53, 2.67, 2.73, 2.79, 2.79, 2.91, 2.92, 3.01]}, "next_atom_beyond_those_A": 3.28, "Voronoi_volume_A3": 16.1, "Bader_charge_e": -0.05}, "top_over_its_two_ends_eV": {"r²SCAN": [1.11, 0.99]}, "top_over_the_lowest_form_eV": {"r²SCAN": 2.32}}], "lowest_route_along_[1-10]": {"hops_in_a_repeat": 3, "repeat_A": {"[1-10]": 4.46, "[33-2]": 0.0}, "highest_hop": 2, "migration_barrier_eV": {"r²SCAN": 1.08, "PBEsol": 1.11, "RPBE": 1.11}}, "lowest_route_along_[33-2]": {"hops_in_a_repeat": 10, "repeat_A": {"[1-10]": 2.23, "[33-2]": 7.39}, "highest_hop": 4, "migration_barrier_eV": {"r²SCAN": 2.32, "PBEsol": 2.21, "RPBE": 2.18}}}], "result": {"in the perfect crystal": {"carried_in_r²SCAN_by": "Ru in place of Mo, with one Mo vacancy", "activation_energy_eV": {"r²SCAN": 3.93, "PBEsol": 3.76, "RPBE": 3.5}}, "along [1-10]": {"carried_in_r²SCAN_by": "Ru as an interstitial, or on a site beside an interstitial Mo atom", "activation_energy_eV": {"r²SCAN": 1.77, "PBEsol": 1.76, "RPBE": 1.66}}, "along [33-2]": {"carried_in_r²SCAN_by": "Ru as an interstitial, or on a site beside an interstitial Mo atom", "activation_energy_eV": {"r²SCAN": 3.01, "PBEsol": 2.86, "RPBE": 2.74}}, "segregation_energy_eV_negative_if_bound": {"r²SCAN": -1.11, "PBEsol": -1.01, "RPBE": -1.0}, "easiest_top_over_the_lowest_state_in_the_perfect_crystal_eV": {"r²SCAN": 0.66, "PBEsol": 0.75, "RPBE": 0.67}, "easiest_direction_less_the_perfect_crystal_eV": {"r²SCAN": -2.16, "PBEsol": -2.0, "RPBE": -1.83}, "agreement": "The methods agree on the sign. In r²SCAN, PBEsol and RPBE the activation energy is lower along the boundary. They span 0.33 eV, or 15% of the largest.", "with_the_segregation_energy_counted": {"about": "That difference plus the segregation energy is the change in the activation energy of the flux of Ru, while it's dilute and in equilibrium with the perfect crystal. A strongly bound one soon fills its sites, and then gains less.", "easiest_direction_less_the_perfect_crystal_eV": {"r²SCAN": -3.27, "PBEsol": -3.0, "RPBE": -2.83}, "agreement": "The methods agree on the sign. In r²SCAN, PBEsol and RPBE that flux has a lower activation energy along the boundary. They span 0.44 eV, or 13% of the largest."}, "log10_rates": {"about": "The common logarithm of (kT/h) exp(−E/kT), per second, with that activation energy as E. The prefactor is assumed, and entropies and correlation are left out, so it may be off by a few powers of ten.", "at_100_C": {"easiest direction": {"r²SCAN": -11.0, "PBEsol": -10.9, "RPBE": -9.5, "spread": 1.5}, "perfect crystal": {"r²SCAN": -40.2, "PBEsol": -37.9, "RPBE": -34.4, "spread": 5.8}}, "at_400_C": {"easiest direction": {"r²SCAN": -0.1, "PBEsol": -0.0, "RPBE": 0.7, "spread": 0.8}, "perfect crystal": {"r²SCAN": -16.3, "PBEsol": -15.0, "RPBE": -13.1, "spread": 3.2}}}}, "structures": {"of": "Ru as an interstitial, or on a site beside an interstitial Mo atom, at the boundary, relaxed in r²SCAN", "cell_A": [[6.6838, 7.3892, 0.0], [-6.6838, 7.3892, 0.0], [0.0, 0.0, 27.1508]], "boundary_at_z_A": 13.58, "symbols": "Mo Mo Mo Mo Mo Mo Mo Mo Mo Mo Mo Mo Mo Mo Mo Mo Mo Mo Mo Mo Mo Mo Mo Mo Mo Mo Mo Mo Mo Mo Mo Mo Mo Mo Mo Mo Mo Mo Mo Mo Mo Mo Mo Mo Mo Mo Mo Mo Mo Mo Mo Mo Mo Mo Mo Mo Mo Mo Mo Mo Mo Mo Mo Mo Mo Mo Mo Mo Mo Mo Mo Mo Mo Mo Mo Mo Mo Mo Mo Mo Mo Mo Mo Mo Mo Mo Mo Mo Mo Mo Mo Mo Mo Mo Mo Mo Mo Mo Mo Mo Mo Mo Mo Mo Mo Mo Mo Mo Mo Mo Mo Mo Mo Mo Mo Mo Mo Mo Mo Mo Mo Mo Mo Mo Mo Mo Mo Mo Mo Mo Mo Mo Mo Mo Mo Mo Mo Mo Mo Mo Mo Mo Mo Mo Mo Mo Mo Mo Mo Mo Mo Mo Mo Mo Mo Mo Mo Mo Mo Mo Mo Mo Mo Mo Mo Mo Mo Mo Ru", "lowest_form_A": [[-1.11, 7.18, 0.16], [-1.11, 4.39, 0.2], [3.34, 1.75, 0.41], [1.11, 6.43, 1.46], [1.11, 3.72, 1.67], [1.11, 1.04, 25.18], [1.11, 3.63, 25.9], [1.11, 6.36, 26.04], [-3.34, 14.56, 0.16], [-3.34, 11.78, 0.2], [1.11, 9.14, 0.41], [-1.11, 13.82, 1.46], [-1.11, 11.11, 1.67], [-1.11, 8.43, 25.18], [-1.11, 11.02, 25.9], [-1.11, 13.75, 26.04], [1.11, 14.56, 0.16], [1.11, 11.78, 0.2], [5.57, 9.14, 0.41], [3.34, 13.82, 1.46], [3.34, 11.11, 1.67], [3.34, 8.43, 25.18], [3.34, 11.02, 25.9], [3.34, 13.75, 26.04], [1.11, 1.13, 2.28], [-1.12, 5.72, 2.74], [3.34, 3.07, 3.08], [3.34, 0.4, 3.65], [1.11, 5.04, 4.13], [1.12, 2.41, 4.56], [-1.11, 7.09, 5.06], [-1.11, 4.4, 5.54], [3.34, 1.74, 5.98], [1.12, 6.43, 6.46], [1.12, 3.74, 6.95], [1.11, 1.05, 7.42], [-1.11, 5.74, 7.91], [3.35, 3.07, 8.36], [3.34, 0.39, 8.8], [1.12, 5.05, 9.32], [1.12, 2.42, 9.77], [-1.11, 7.06, 10.22], [-1.11, 4.42, 10.88], [3.36, 1.74, 11.14], [1.2, 6.38, 11.54], [1.18, 3.7, 12.2], [1.09, 1.0, 12.45], [3.37, 3.01, 13.76], [-0.04, 5.44, 13.76], [1.09, 0.98, 15.06], [1.18, 3.66, 15.31], [1.2, 6.34, 15.97], [3.36, 1.69, 16.37], [-1.11, 4.37, 16.64], [-1.11, 7.01, 17.28], [1.12, 2.36, 17.75], [1.12, 5.0, 18.19], [3.34, 0.33, 18.71], [3.34, 3.0, 19.16], [-1.11, 5.67, 19.6], [1.11, 0.98, 20.08], [1.12, 3.67, 20.57], [1.12, 6.35, 21.05], [3.34, 1.66, 21.54], [-1.12, 4.32, 21.98], [-1.11, 7.0, 22.44], [1.11, 2.33, 22.95], [1.11, 4.95, 23.4], [3.34, 0.32, 23.84], [3.34, 2.98, 24.48], [-1.11, 5.63, 24.77], [-1.11, 8.52, 2.28], [-3.34, 13.11, 2.74], [1.11, 10.46, 3.08], [1.12, 7.79, 3.65], [-1.11, 12.43, 4.13], [-1.11, 9.79, 4.56], [-3.34, 14.48, 5.06], [-3.34, 11.79, 5.53], [1.12, 9.12, 5.97], [-1.11, 13.82, 6.47], [-1.11, 11.12, 6.94], [-1.11, 8.44, 7.42], [-3.34, 13.12, 7.9], [1.11, 10.46, 8.36], [1.12, 7.78, 8.8], [-1.12, 12.45, 9.34], [-1.11, 9.81, 9.77], [-3.34, 14.46, 10.22], [-3.31, 11.78, 10.84], [1.09, 9.13, 11.14], [-1.11, 13.72, 11.58], [-1.12, 11.13, 12.29], [-1.11, 8.36, 12.45], [1.18, 7.74, 13.75], [1.07, 10.41, 13.76], [-3.44, 12.99, 13.78], [-1.11, 8.33, 15.06], [-1.12, 11.09, 15.23], [-1.11, 13.68, 15.92], [1.09, 9.08, 16.36], [-3.31, 11.74, 16.68], [-3.34, 14.41, 17.28], [-1.11, 9.75, 17.74], [-1.12, 12.39, 18.17], [1.12, 7.72, 18.71], [1.11, 10.39, 19.16], [-3.34, 13.06, 19.6], [-1.11, 8.36, 20.09], [-1.11, 11.05, 20.57], [-1.11, 13.74, 21.04], [1.12, 9.05, 21.54], [-3.34, 11.71, 21.98], [-3.34, 14.39, 22.44], [-1.11, 9.72, 22.95], [-1.11, 12.34, 23.4], [1.11, 7.71, 23.84], [1.11, 10.37, 24.48], [-3.34, 13.02, 24.77], [3.34, 8.52, 2.28], [1.11, 13.11, 2.74], [5.57, 10.46, 3.08], [5.57, 7.79, 3.65], [3.34, 12.43, 4.14], [3.34, 9.8, 4.56], [1.11, 14.48, 5.06], [1.11, 11.79, 5.53], [5.57, 9.12, 5.98], [3.34, 13.81, 6.47], [3.34, 11.12, 6.95], [3.35, 8.44, 7.42], [1.11, 13.12, 7.9], [5.57, 10.46, 8.38], [5.57, 7.78, 8.82], [3.34, 12.44, 9.33], [3.34, 9.81, 9.77], [1.11, 14.46, 10.22], [1.09, 11.78, 10.84], [5.57, 9.14, 11.18], [3.28, 13.78, 11.54], [3.26, 11.07, 12.2], [3.37, 8.41, 12.44], [5.56, 7.54, 13.75], [5.58, 10.27, 13.76], [1.12, 12.99, 13.81], [3.37, 8.38, 15.07], [3.27, 11.04, 15.31], [3.28, 13.74, 15.97], [5.57, 9.09, 16.34], [1.1, 11.73, 16.68], [1.11, 14.41, 17.28], [3.34, 9.75, 17.75], [3.34, 12.39, 18.18], [5.57, 7.72, 18.69], [5.57, 10.4, 19.13], [1.11, 13.06, 19.6], [3.35, 8.37, 20.08], [3.34, 11.06, 20.57], [3.34, 13.74, 21.05], [5.57, 9.05, 21.53], [1.11, 11.71, 21.98], [1.11, 14.39, 22.44], [3.34, 9.72, 22.95], [3.34, 12.34, 23.4], [5.57, 7.71, 23.84], [5.57, 10.37, 24.48], [1.12, 13.02, 24.78], [3.28, 0.36, 13.75], [4.3, -2.01, 13.76]], "top_of_the_easiest_route_A": [[-1.11, 7.18, 0.16], [-1.11, 4.39, 0.2], [3.34, 1.75, 0.41], [1.11, 6.43, 1.46], [1.11, 3.72, 1.67], [1.11, 1.04, 25.18], [1.11, 3.63, 25.9], [1.11, 6.36, 26.04], [-3.34, 14.56, 0.16], [-3.34, 11.78, 0.2], [1.11, 9.14, 0.41], [-1.11, 13.82, 1.46], [-1.11, 11.11, 1.67], [-1.11, 8.43, 25.18], [-1.11, 11.02, 25.9], [-1.11, 13.75, 26.04], [1.11, 14.56, 0.16], [1.11, 11.78, 0.2], [5.57, 9.14, 0.41], [3.34, 13.82, 1.46], [3.34, 11.11, 1.67], [3.34, 8.43, 25.18], [3.34, 11.02, 25.9], [3.34, 13.75, 26.04], [1.13, 1.13, 2.28], [-1.1, 5.72, 2.74], [3.36, 3.08, 3.08], [3.37, 0.4, 3.65], [1.15, 5.05, 4.13], [1.16, 2.41, 4.56], [-1.07, 7.1, 5.05], [-1.06, 4.41, 5.53], [3.4, 1.74, 5.99], [1.17, 6.44, 6.46], [1.18, 3.74, 6.94], [1.19, 1.05, 7.43], [-1.04, 5.75, 7.9], [3.43, 3.06, 8.36], [3.44, 0.39, 8.84], [1.22, 5.06, 9.27], [1.21, 2.4, 9.77], [-0.99, 7.09, 10.23], [-0.98, 4.39, 10.76], [3.43, 1.74, 11.16], [1.4, 6.42, 11.46], [1.24, 3.67, 12.21], [1.18, 0.99, 12.48], [3.34, 3.01, 13.75], [-0.36, 5.77, 12.96], [1.04, 1.0, 15.07], [1.02, 3.71, 15.21], [1.01, 6.3, 15.84], [3.26, 1.73, 16.36], [-1.2, 4.29, 16.78], [-1.23, 6.99, 17.27], [1.04, 2.37, 17.75], [1.03, 5.0, 18.16], [3.27, 0.34, 18.72], [3.28, 3.0, 19.15], [-1.18, 5.66, 19.62], [1.05, 0.98, 20.1], [1.06, 3.66, 20.57], [1.06, 6.34, 21.04], [3.3, 1.66, 21.54], [-1.16, 4.32, 21.99], [-1.15, 6.99, 22.45], [1.08, 2.33, 22.95], [1.09, 4.95, 23.39], [3.32, 0.32, 23.84], [3.33, 2.98, 24.48], [-1.13, 5.62, 24.78], [-1.09, 8.52, 2.27], [-3.33, 13.11, 2.74], [1.14, 10.47, 3.08], [1.14, 7.8, 3.64], [-1.08, 12.44, 4.13], [-1.07, 9.8, 4.56], [-3.3, 14.49, 5.05], [-3.29, 11.79, 5.53], [1.17, 9.14, 5.97], [-1.05, 13.82, 6.47], [-1.05, 11.13, 6.95], [-1.04, 8.45, 7.42], [-3.26, 13.13, 7.89], [1.19, 10.48, 8.36], [1.2, 7.81, 8.8], [-1.02, 12.46, 9.33], [-1.03, 9.83, 9.78], [-3.23, 14.5, 10.18], [-3.23, 11.79, 10.83], [1.21, 9.21, 11.15], [-1.04, 13.74, 11.57], [-1.07, 11.19, 12.3], [-1.04, 8.5, 12.46], [1.18, 7.78, 13.72], [1.12, 10.45, 13.77], [-3.52, 13.0, 13.87], [-1.16, 8.36, 15.06], [-1.16, 11.1, 15.22], [-1.18, 13.67, 15.92], [1.01, 9.06, 16.36], [-3.43, 11.74, 16.64], [-3.44, 14.38, 17.24], [-1.2, 9.75, 17.73], [-1.2, 12.38, 18.17], [1.03, 7.69, 18.67], [1.04, 10.37, 19.15], [-3.41, 13.05, 19.59], [-1.18, 8.36, 20.08], [-1.17, 11.04, 20.57], [-1.17, 13.73, 21.05], [1.07, 9.04, 21.53], [-3.38, 11.71, 21.98], [-3.38, 14.38, 22.44], [-1.15, 9.71, 22.95], [-1.14, 12.33, 23.4], [1.09, 7.7, 23.84], [1.1, 10.37, 24.48], [-3.36, 13.02, 24.78], [3.36, 8.52, 2.28], [1.13, 13.11, 2.74], [5.59, 10.46, 3.08], [5.6, 7.79, 3.65], [3.38, 12.44, 4.14], [3.38, 9.8, 4.56], [1.16, 14.48, 5.06], [1.16, 11.8, 5.53], [5.63, 9.13, 5.98], [3.41, 13.82, 6.47], [3.41, 11.14, 6.95], [3.41, 8.46, 7.4], [1.19, 13.14, 7.92], [5.65, 10.46, 8.36], [5.66, 7.79, 8.82], [3.43, 12.47, 9.35], [3.44, 9.85, 9.77], [1.22, 14.46, 10.26], [1.21, 11.82, 10.87], [5.66, 9.13, 11.17], [3.47, 13.75, 11.64], [3.45, 11.18, 12.31], [3.45, 8.45, 12.43], [5.58, 7.54, 13.76], [5.6, 10.28, 13.73], [1.2, 13.03, 13.65], [3.32, 8.36, 15.04], [3.21, 10.97, 15.32], [3.08, 13.76, 16.06], [5.49, 9.07, 16.36], [1.01, 11.72, 16.68], [1.0, 14.42, 17.32], [3.25, 9.72, 17.76], [3.24, 12.37, 18.23], [5.49, 7.7, 18.69], [5.5, 10.37, 19.17], [1.04, 13.04, 19.62], [3.28, 8.35, 20.08], [3.28, 11.04, 20.58], [3.29, 13.73, 21.06], [5.52, 9.04, 21.53], [1.07, 11.7, 21.99], [1.08, 14.38, 22.45], [3.31, 9.71, 22.95], [3.31, 12.33, 23.4], [5.55, 7.7, 23.84], [5.56, 10.37, 24.48], [1.1, 13.01, 24.78], [3.34, 0.28, 13.79], [4.76, -1.93, 14.57]]}, "run_times": ["search for forms and paths on the learned potential PET-MAD, 16 runs (127 to 169 atoms): 1 to 1,276 s each on 8 vCPUs (AMD EPYC, AMD EPYC 9755).", "search for forms and paths on the learned potential PET-MAD, 2 runs (167 to 169 atoms): 3,994 to 6,922 s each on 16 vCPUs (AMD EPYC 9755).", "force constants on the learned potential PET-MAD, from which DFT's optimiser starts, 12 runs (168 to 169 atoms): 42 to 305 s each on 8 vCPUs (AMD EPYC 9755).", "r²SCAN relaxations of forms, paths and saddles in the DFT code, 14 runs (168 to 169 atoms): 15 to 212 s each on one H100.", "r²SCAN single point, with a search for lower electronic states, in the DFT code, 16 runs (127 to 169 atoms): 34 to 57 s each on one H100.", "PBEsol stresses of the perfect crystal, for its lattice, in the DFT code (1 atoms): 5 s on 16 vCPUs (AMD EPYC).", "PBEsol single point, with a search for lower electronic states, in the DFT code, 8 runs (127 to 169 atoms): 24 to 32 s each on one H100.", "RPBE stresses of the perfect crystal, for its lattice, in the DFT code (1 atoms): 4 s on 16 vCPUs (AMD EPYC).", "RPBE single point, with a search for lower electronic states, in the DFT code, 8 runs (127 to 169 atoms): 18 to 41 s each on one H100.", "r²SCAN single point, with a search for lower electronic states, in the DFT code (168 atoms): 50 s on one H200.", "r²SCAN relaxations of forms, paths and saddles in the DFT code, 6 runs (127 to 128 atoms): 231 to 1,369 s each on 8 vCPUs (AMD EPYC 9755).", "r²SCAN single point, with a search for lower electronic states, in the DFT code (128 atoms): 265 s on 16 vCPUs (AMD EPYC).", "PBEsol single point, with a search for lower electronic states, in the DFT code (128 atoms): 26 s on one H200.", "RPBE single point, with a search for lower electronic states, in the DFT code (128 atoms): 15 s on one H200."]}